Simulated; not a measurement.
{"formula": "ZrAu2", "space_group": "I4/mmm", "property": "relaxed structure and ground state", "method": {"name": "r²SCAN", "program": "ABINIT 10.8.3", "in_general": "The crystal is relaxed with density functional theory in ABINIT, a plane-wave PAW code, using r²SCAN, a meta-GGA functional, with spin. DFT starts from a learned potential's guess (PET-MAD or PET-OMat) where that lies near the starting structure, and from the starting structure too where the guess goes far. A few collinear magnetic orders are tried wherever a moment survives, and the relaxation keeps the starting symmetry unless such an order lowers it. All this is at 0 K, for perfectly ordered crystals, without zero-point energy, spin–orbit coupling, a Hubbard U or long-range dispersion forces. ABINIT's PAW files are the JTH set, which was made with PBE."}, "structure": {"cell": {"a": 3.573, "c": 8.822}, "sites": [["Zr", "2a", 0, 0, 0], ["Au", "4e", 0, 0, 0.3321]], "relaxed_in": "r²SCAN", "starting_structure": "a calculated one from the Materials Project", "before_relaxation": {"space_group": "I4/mmm", "cell": {"a": 3.57, "c": 8.831}, "sites": [["Zr", "2a", 0, 0, 0], ["Au", "4e", 0, 0, 0.3317]]}}, "values": {"volume_Å3_per_atom": 18.78, "density_g_per_cm3": 14.3, "formation_energy_eV_per_atom": -0.64, "band_gap_eV": 0.0, "magnetic_order": "antiferromagnetic", "net_spin_moment_μB_per_formula_unit": 0.0, "largest_atomic_spin_moment_μB": 0.21}, "notes_on_the_results": {"notes": ["Relaxed ZrAu₂: space group I4/mmm, 3 atoms in the primitive cell, 18.78 Å³ per atom, 14.30 g/cm³", "Neighbours: Zr has 10 Au at 2.93 Å and 4 Zr at 3.57 Å. Au has 5 Au (4 at 2.91 and 1 at 2.96 Å) and 5 Zr at 2.93 Å.", "Formation energy: −0.640 eV per atom, from ω-Zr (space group P6/mmm, lower in r²SCAN than its usual form) and fcc Au (space group Fm-3m).", "Magnetism: undecided, since the lowest states are too close to rank with confidence. The results here are for one of them, which is antiferromagnetic, with no net moment. Spins are parallel out to 5.05 Å, and opposed in all of the Zr–Zr pairs at 5.08 Å and in none at 7.15 Å. The spins form alternating (001) layers, 4.4 Å apart. The moments within atomic spheres, whose radii are about 0.4 of each atom's shortest bond and so grow with it, are Zr ±0.21 μB. DFT often gives a metal weak moments that the real one lacks, so these may not be real.", "This is the lowest state found from six collinear starts. On the structure relaxed from parallel spins, rougher runs with fewer k-points give the states these energies in meV per Zr, by the share of Zr–Zr pairs that are opposed: parallel, 0; this order (none at 5.05 Å and all at 5.08 Å), +1.8; no moments, +14.0. With the full k-points, and relaxed only where that promised a gain, this state lies 2.2 meV per Zr below parallel spins. Relaxing this order promised next to no gain, so its structure is the one to which the parallel start relaxed.", "Band gap (r²SCAN): none, so it is a metal. The density of states at the Fermi level, averaged over about 0.1 eV, is 0.36 per eV per atom."]}, "run_times": {"this_calculation": ["ABINIT, r²SCAN single point, 11 runs: from 44 s (3 atoms, 400 k-points, light settings) to 14 min (12 atoms, 128 k-points, spin-polarised, light settings) on 16 vCPUs (AMD EPYC), summing to 46 min.", "The learned potential PET-OMat, finite-difference Hessian to precondition DFT's relaxation, 2 runs (3 atoms): 8 s each on 4 vCPUs (AMD EPYC).", "ABINIT, r²SCAN relaxation, 2 runs (3 atoms, spin-polarised): 4.3 min (400 k-points, 3 steps) and 7.3 min (1,944 k-points, 2 steps) on 16 vCPUs (AMD EPYC).", "ABINIT, r²SCAN single point with band energies (6 atoms, 972 k-points, bands at 121 k-points, spin-polarised): 8.9 min on 16 vCPUs (Intel Xeon).", "Together these used 18 vCPU-hours."]}}